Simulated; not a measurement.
{"formula": "La5RhBi2", "space_group": "Pnma", "property": "Bader charges", "method": {"name": "r²SCAN+rVV10, with Bader's analysis of the density", "program": "our DFT code", "known_error": "In our tests on over 100 crystals, our DFT code's and VASP's mean charges of an element differed by 0.01 e in the median, and by about 0.3 e at most, in perchlorates, where our DFT code's match a calculation with all the electrons."}, "notes": ["Sites are numbered by element in the order of the structure's list, and are given only where an element's atoms differ by 0.05 e or more.", "A Bader charge is not an oxidation state: in a salt it's usually smaller, and in an alloy it also counts how the atoms share the space.", "Our own script averages the atoms' charges, and gives any maximum of the density on a bond between two like atoms of a non-metal or metalloid to those atoms.", "The values leave out spin–orbit coupling."], "caution": "Some of these results are doubtful; see the notes after them.", "values": {"mean_charges_e": null}, "structure": {"cell": {"a": 12.981, "b": 9.317, "c": 8.446}, "sites": [["La", "4c", 0.0036, 0.25, 0.046], ["La", "4c", 0.1954, 0.25, 0.6201], ["La", "4c", 0.2994, 0.25, 0.1456], ["La", "8d", 0.0626, 0.5396, 0.3128], ["Rh", "4c", 0.0121, 0.25, 0.43], ["Bi", "8d", 0.1743, 0.0067, 0.9207]], "relaxed_in": "r²SCAN+rVV10", "starting_structure": "a calculated one from the Alexandria database"}, "ground_state": {"method": "r²SCAN+rVV10", "program": "our DFT code", "energy_above_hull_meV_per_atom": 0, "magnetic_order": "ferromagnetic", "kind_of_order_is_decided_in_this_method": false}, "notes_on_the_results": {"notes": ["A run for this analysis departs from the ground state's: a moment differs by 0.19 μB. So one of the two isn't converged, or they are in different states. For that reason its figures, which follow, don't count as the crystal's values.", "Bader charges, in e, as each element's mean: La +1.11, Rh −2.10 and Bi −1.71.", "Where an element's atoms differ, their charges by site are: La1 +0.98, La2 +1.23, La3 +1.28 and La4 +1.02.", "The atoms' regions have mean volumes, in Å³, of: La 27.2, Rh 33.3 and Bi 42.9.", "The remaining notes are on the crystal's structure and ground state.", "The magnetic order is undecided, since a rougher run with opposed spins, which are slight within the atomic spheres, ended near or below parallel spins and wasn't followed up. DFT often gives a metal weak moments that the real one lacks, so this one's may not be real."]}, "run_times": {"this_property": ["Our DFT code, r²SCAN+rVV10 single point with Bader charges, 2 runs (32 atoms, 96 k-points, spin-polarised): 9.9 to 13 min each on 16 vCPUs (Intel Xeon)."]}}